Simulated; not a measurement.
{"formula": "Cu2CdSnSe4", "space_group": "I-42m", "property": "relaxed structure and ground state", "method": {"name": "PBEsol", "program": "dft", "in_general": "The crystal is relaxed with density functional theory in a plane-wave PAW code, using PBEsol, a GGA functional, with spin. DFT starts from a learned potential's guess (PET-MAD or PET-OMat) where that lies near the starting structure, and from the starting structure too where the guess goes far. A few collinear magnetic orders are tried wherever a moment survives, and the relaxation keeps the starting symmetry unless such an order lowers it. All this is at 0 K, for perfectly ordered crystals, without zero-point energy, spin–orbit coupling, a Hubbard U or long-range dispersion forces."}, "values": {"volume_Å3_per_atom": 24.0, "density_g_per_cm3": 5.83, "formation_energy_eV_per_atom": -0.336, "band_gap_eV": 0.0, "magnetic_order": "none"}, "structure": {"cell": {"a": 5.806, "c": 11.392}, "sites": [["Cu", "4d", 0, 0.5, 0.25], ["Cd", "2a", 0, 0, 0], ["Sn", "2b", 0, 0, 0.5], ["Se", "8i", 0.2461, 0.2461, 0.3577]], "relaxed_in": "PBEsol", "starting_structure": "a measured one from the Crystallography Open Database", "before_relaxation": {"space_group": "I-42m", "cell": {"a": 5.834, "c": 11.404}, "sites": [["Cu", "4d", 0, 0.5, 0.25], ["Cd", "2a", 0, 0, 0], ["Sn", "2b", 0, 0, 0.5], ["Se", "8i", 0.2379, 0.2379, 0.3624]]}}, "measured": ["Measured at an unlisted temperature: a = 5.834 Å and c = 11.404 Å (Olekseyuk et al., Journal of Alloys and Compounds 340, 141, 2002; COD 1531985). The relaxed volume is 1.1% smaller. In the measured cell, the relaxed fractional coordinates put every atom within 0.09 Å of its measured place."], "notes_on_the_results": {"notes": ["Relaxed Cu₂CdSnSe₄: space group I-42m, 8 atoms in the primitive cell, 24.00 Å³ per atom, 5.83 g/cm³", "Neighbours: Cu has 4 Se at 2.39 Å [CuSe₄ tetrahedron, angles 105 to 118°]. Cd has 4 Se at 2.64 Å [CdSe₄ tetrahedron, angles 104 to 112°]. Sn has 4 Se at 2.59 Å [SnSe₄ tetrahedron, angles 103 to 113°]. Se has 2 Cu at 2.39 Å, 1 Sn at 2.59 Å and 1 Cd at 2.64 Å.", "Formation energy: −0.336 eV per atom, from fcc Cu (space group Fm-3m), hcp Cd (space group P6_3/mmc), white Sn (space group I4_1/amd; PBEsol puts this form 26 meV per atom lower than grey Sn) and trigonal Se (space group P3_121).", "Magnetism: no moments. No lower state came from starting with parallel spins.", "Band gap (PBEsol): none, or under 0.05 eV, as the valence and conduction bands touch or nearly do. The density of states at the Fermi level, averaged over about 0.1 eV, is under 0.02 per eV per atom."]}, "run_times": {"this_calculation": ["PBEsol single point, 5 runs (8 atoms): from 8 s (200 k-points, light settings) to 19 s (200 k-points, spin-polarised, light settings) on 4 vCPUs (Intel Xeon), summing to 71 s.", "PBEsol relaxation (8 atoms, 200 k-points, 5 steps): 45 s on 4 vCPUs (Intel Xeon).", "PBEsol single point with band energies, 3 runs (8 atoms, 245 k-points): from 20 s (bands at 14 k-points) to 24 s (bands at 11 k-points) on 4 vCPUs (Intel Xeon), summing to 66 s.", "PBEsol single point with band energies (8 atoms, 245 k-points, bands at 336 k-points): 31 s on 16 vCPUs (AMD EPYC).", "Together these used 20 vCPU-minutes."]}}